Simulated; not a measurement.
{"formula": "Y4AuC2Sb", "space_group": "P-6m2", "property": "plasma frequency and Fermi velocity", "method": {"name": "r²SCAN", "program": "The DFT code and BoltzTraP2 26.3.1", "known_error": "In our tests on 28 metals, its plasma frequencies missed the measured ones by 13% in the median and were mostly too high, most of all in the magnets Fe and FeSn, at 1.7 and 2.6 times the measured."}, "notes": ["BoltzTraP2 interpolated the bands from 260 irreducible k-points. The sums over the Fermi surface are at 300 K, without spin–orbit coupling. The plasma frequency is Drude's, unscreened. All electrons are taken to have one mean free path λ, which isn't calculated. Correlations that make electrons heavier are left out."], "structure": {"cell": {"a": 3.7, "c": 14.376}, "sites": [["Y", "2g", 0, 0, 0.3329], ["Y", "2h", "1/3", "2/3", 0.1478], ["Au", "1a", 0, 0, 0], ["C", "2i", "2/3", "1/3", 0.2402], ["Sb", "1d", "1/3", "2/3", 0.5]], "relaxed_in": "r²SCAN", "starting_structure": "a calculated one from the Open Quantum Materials Database"}, "values": {"plasma_frequency_eV": 3.38, "rms_fermi_velocity_1e5_m_per_s": 4.77, "resistivity_times_mean_free_path_1e-16_ohm_m2": 24.6, "lowest_plasma_frequency_eV": 1.02, "highest_plasma_frequency_eV": 4.07, "resistivity_times_mean_free_path_along_best_axis_1e-16_ohm_m2": 17.6, "resistivity_times_mean_free_path_along_worst_axis_1e-16_ohm_m2": 118}, "ground_state": {"method": "r²SCAN", "program": "dft", "energy_above_hull_meV_per_atom": 111, "magnetic_order": "none"}, "notes_on_the_results": {"notes": ["The plasma frequency is 4.07 eV in the ab plane and 1.02 along c, with a root mean square of 3.38. On their own k-mesh, these sums have 0.41 states per eV and atom at the Fermi level.", "The resistivity times λ is 17.6 × 10⁻¹⁶ Ω m² in the ab plane and 118 along c, with a harmonic mean of 24.6."]}, "run_times": {"this_property": ["r²SCAN single point with band energies, 2 runs (8 atoms, 363 k-points): 19 s (bands at 63 k-points) and 22 s (bands at 108 k-points) on 4 vCPUs.", "r²SCAN single point with band energies, 3 runs (8 atoms, 363 k-points): from 10 s (bands at 260 k-points) to 16 s (bands at 320 k-points) on 16 vCPUs, summing to 40 s.", "BoltzTraP2, band interpolation and Boltzmann transport, 3 runs (8 atoms, 5 bands): from 5 s (108 irreducible k-points) to 6 s (260 irreducible k-points) on 4 vCPUs, summing to 17 s.", "Together these used 15 vCPU-minutes."]}}